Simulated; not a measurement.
{"formula": "AgTiTe3", "space_group": "P2_1/m", "property": "plasma frequency and Fermi velocity", "method": {"name": "r²SCAN+rVV10", "program": "The DFT code and BoltzTraP2 26.3.1", "known_error": "In our tests on 28 metals, its plasma frequencies missed the measured ones by 13% in the median and were mostly too high, most of all in the magnets Fe and FeSn, at 1.7 and 2.6 times the measured."}, "notes": ["BoltzTraP2 interpolated the bands from 1494 irreducible k-points. The sums over the Fermi surface are at 300 K, without spin–orbit coupling. The plasma frequency is Drude's, unscreened. All electrons are taken to have one mean free path λ, which isn't calculated. Correlations that make electrons heavier are left out."], "caution": "The crystal's structure or ground state is in some doubt; see the notes after the results.", "values": {"plasma_frequency_eV": 2.79, "rms_fermi_velocity_1e5_m_per_s": 4.92, "resistivity_times_mean_free_path_1e-16_ohm_m2": 33.1, "lowest_plasma_frequency_eV": 2.04, "highest_plasma_frequency_eV": 3.52, "resistivity_times_mean_free_path_along_best_axis_1e-16_ohm_m2": 21.7, "resistivity_times_mean_free_path_along_worst_axis_1e-16_ohm_m2": 59.1}, "structure": {"cell": {"a": 7.46, "b": 3.894, "c": 9.534, "beta": 88.06}, "sites": [["Ag", "2e", 0.1046, 0.25, 0.4138], ["Ti", "2e", 0.4178, 0.25, 0.8463], ["Te", "2e", 0.1015, 0.25, 0.7091], ["Te", "2e", 0.4611, 0.25, 0.335], ["Te", "2e", 0.7382, 0.25, 0.9794]], "relaxed_in": "r²SCAN+rVV10", "starting_structure": "a calculated one from the Alexandria database"}, "ground_state": {"method": "r²SCAN+rVV10", "program": "dft", "energy_above_hull_meV_per_atom": 86, "magnetic_order": "none"}, "notes_on_the_results": {"notes": ["The plasma frequency is 3.52 eV along b, 2.62 at 7° from a and 2.04 at 7° from the normal to the ab plane, with a root mean square of 2.79. On their own k-mesh, these sums have 0.34 states per eV and atom at the Fermi level.", "The resistivity times λ is 21.7 × 10⁻¹⁶ Ω m² along b, 36.1 at 16° from a and 59.1 at 16° from the normal to the ab plane, with a harmonic mean of 33.1.", "The remaining notes are on the crystal's structure and ground state.", "The crystal's relaxation moved far from the starting structure."]}, "run_times": {"this_property": ["r²SCAN+rVV10 single point with band energies, 8 runs (10 atoms, 168 k-points): from 10 s (bands at 80 k-points) to 37 s (bands at 747 k-points) on 16 vCPUs, summing to 3.0 min.", "BoltzTraP2, band interpolation and Boltzmann transport, 4 runs (10 atoms): from 2 s (6 bands, 80 irreducible k-points) to 12 s (6 bands, 1,494 irreducible k-points) on 4 vCPUs (AMD EPYC), summing to 21 s.", "Together these used 50 vCPU-minutes."]}}